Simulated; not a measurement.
{"formula": "La2(CN2)NCl", "space_group": "Cmmm", "property": "Seebeck coefficient against doping and temperature", "of": {"carriers": "holes"}, "method": {"name": "Boltzmann equation at a constant relaxation time, on r²SCAN's bands with spin–orbit coupling", "program": "The DFT code and BoltzTraP2 26.3.1", "known_error": "In our only tests with gaps over 1 eV in r²SCAN, on three oxides and TiCoSb, whose gaps reach 2.2 eV, it fell short of all 14 measured coefficients, typically by a third."}, "notes": ["BoltzTraP2 interpolated the bands from 136 k-points that symmetry leaves distinct, and misses further points near the edges by about 1 meV.", "Each mass is that of one parabolic band with as many holes and the same conductivity or Seebeck coefficient.", "The values without an axis are for grains of all orientations side by side.", "While one sign of carrier conducts, the coefficient depends on how the relaxation time changes with energy, and not on its length. The second set of values has scattering in proportion to the density of states, which in doped crystals missed measurements by more, nearly always falling short, and sometimes had the wrong sign.", "The highest power factor is sought among the dopings of 10¹⁷ to 10²¹ per cm³ that give the coefficient the carriers' own sign, and leave the Fermi level within 0.5 eV of the gap.", "Doping only moves the Fermi level in the static crystal's bands, which is crude at 10²¹ per cm³. Phonon drag and polarons are left out, and whether the crystal can be so doped or so heated isn't calculated.", "The remaining notes are on the crystal's structure and ground state.", "The gap in r²SCAN is typically 20 to 30% too narrow, by our tests."], "structure": {"cell": {"a": 9.632, "b": 13.447, "c": 3.945}, "sites": [["La", "4g", 0.2116, 0, 0], ["La", "4j", 0, 0.3619, 0.5], ["C", "4e", 0.25, 0.25, 0], ["N", "4h", 0.3441, 0, 0.5], ["N", "8p", 0.1729, 0.3225, 0], ["Cl", "4j", 0, 0.1227, 0.5]], "relaxed_in": "r²SCAN", "starting_structure": "a measured one from the Crystallography Open Database"}, "values": {"net_doping_per_cm3": [1e+18, 1e+19, 1e+20, 1e+21], "seebeck_coefficient_microvolt_per_K": {"300 K": [572, 376, 193, 46], "600 K": [659, 461, 265, 79], "900 K": [696, 497, 300, 105]}, "seebeck_coefficient_with_scattering_by_density_of_states_microvolt_per_K": {"300 K": [497, 302, 130, 57], "600 K": [616, 419, 232, 91], "900 K": [675, 478, 284, 106]}, "seebeck_coefficient_by_axis_microvolt_per_K": {"a": {"300 K": [538, 341, 155, -4], "600 K": [609, 410, 214, 26], "900 K": [651, 453, 256, 89]}, "b": {"300 K": [550, 354, 169, 1], "600 K": [621, 423, 227, 36], "900 K": [666, 468, 271, 108]}, "c": {"300 K": [585, 388, 205, 54], "600 K": [672, 474, 278, 86], "900 K": [704, 506, 308, 106]}}, "conductivity_over_relaxation_time_1e18_per_ohm_m_s": {"300 K": [0.019, 0.19, 1.8, 14], "600 K": [0.016, 0.16, 1.6, 13], "900 K": [0.015, 0.15, 1.4, 12]}, "conductivity_over_relaxation_time_by_axis_1e18_per_ohm_m_s": {"a": {"300 K": [0.007, 0.069, 0.6, 2.1], "600 K": [0.0043, 0.042, 0.39, 1.8], "900 K": [0.0031, 0.03, 0.29, 1.7]}, "b": {"300 K": [0.011, 0.11, 0.98, 4.4], "600 K": [0.0075, 0.074, 0.69, 3.7], "900 K": [0.0057, 0.056, 0.54, 3.5]}, "c": {"300 K": [0.039, 0.39, 3.8, 36], "600 K": [0.037, 0.37, 3.7, 35], "900 K": [0.035, 0.35, 3.5, 32]}}, "fermi_level_below_the_valence_band_top_eV": {"300 K": [-0.1, -0.04, 0.03, 0.17], "600 K": [-0.27, -0.15, -0.02, 0.17], "900 K": [-0.46, -0.28, -0.09, 0.16]}, "conductivity_mass_in_electron_masses": {"300 K": [1.5, 1.5, 1.6, 2.0], "600 K": [1.7, 1.7, 1.8, 2.1], "900 K": [1.9, 1.9, 2.0, 2.3]}, "seebeck_mass_in_electron_masses": {"300 K": [1.8, 1.9, 1.9, 1.5], "600 K": [1.8, 1.8, 1.8, 1.4], "900 K": [1.6, 1.6, 1.6, 1.3]}, "highest_power_factor_over_relaxation_time_1e10_W_per_m_K2_s": {"300 K": 7.4, "600 K": 14, "900 K": 18}, "doping_at_that_power_factor_per_cm3": {"300 K": 2e+20, "600 K": 3e+20, "900 K": 4e+20}, "seebeck_coefficient_at_that_power_factor_microvolt_per_K": {"300 K": 138, "600 K": 171, "900 K": 179}, "gap_of_these_bands_eV": 2.11}, "ground_state": {"method": "r²SCAN", "program": "dft", "energy_above_hull_meV_per_atom": 0, "magnetic_order": "none"}, "notes_on_the_results": {"notes": ["The bands have a gap of 2.11 eV, against a gap of 2.11 eV without spin–orbit coupling. r²SCAN puts empty f bands too low and filled ones too high, so these results would be unreliable if the narrow f bands of La lay near a band edge, which this calculation doesn't tell.", "Within 0.3 eV of their top, the valence bands have maxima at the zone-boundary point k = (0, 0, 0.5) (one valley). Here k is in the reciprocal axes of the conventional cell. Valleys with a barrier of under 15 meV between them count as one."]}, "run_times": {"this_property": ["r²SCAN+SOC single point with band energies, 2 runs (14 atoms, 40 k-points): 13 s (bands at 36 k-points) and 41 s (bands at 140 k-points) on 16 vCPUs (AMD EPYC).", "BoltzTraP2, band interpolation and Boltzmann transport (14 atoms, 7 bands, 136 irreducible k-points): 4 s on 4 vCPUs (AMD EPYC).", "BoltzTraP2, band interpolation and search for valleys (14 atoms, 7 bands, 136 irreducible k-points): 2 s on 4 vCPUs (AMD EPYC).", "Together these used 15 vCPU-minutes."]}}